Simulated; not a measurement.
{"formula": "La3SiN4F", "space_group": "Pnma", "property": "refractive index and optical absorption", "method": {"name": "r²SCAN by independent particles, moved to HSE06's gap, without excitons, local fields, phonons or spin–orbit coupling", "program": "dft", "known_error": "In our tests on 54 crystals with direct gaps over 1.2 eV, it missed the refractive index measured below the gap by 3% on average, while Abbe numbers were about a quarter too high, and absorption near the edge was often only half the measured."}, "notes": ["r²SCAN misplaces the f levels of La, so the transitions from or to them are unreliable.", "The onsets share the error of HSE06's gap. In our tests on 150 semiconductors to which it gave 1 to 4 eV, HSE06 missed the measured gap by 0.3 eV on average, and was up to about 1 eV too narrow in ionic ones.", "The remaining notes are on the crystal's structure and ground state.", "The gap in r²SCAN is typically 20 to 30% too narrow, by our tests."], "values": {"refractive_index_at_long_wavelengths": 2.45, "electronic_permittivity": 5.99, "refractive_index_at_589_nm": 2.56, "refractive_index_at_589_nm_by_polarisation": {"along a": 2.6, "along b": 2.59, "along c": 2.51}, "birefringence_at_long_wavelengths": 0.079, "birefringence_at_589_nm": 0.089, "abbe_number": 16, "onset_of_direct_absorption_at_1_per_μm_eV": 3.46, "onset_above_band_gap_eV": 0.43, "onset_of_direct_absorption_at_10_per_μm_eV": 3.84, "direct_absorption_at_589_nm_per_μm": 0, "efficiency_of_an_ideal_solar_cell_0.5_μm_thick_by_direct_absorption_percent": 1.7}, "structure": {"cell": {"a": 9.936, "b": 7.739, "c": 6.9}, "sites": [["La", "4c", 0.0335, 0.25, 0.0861], ["La", "8d", 0.1624, 0.0253, 0.5995], ["Si", "4c", 0.3935, 0.25, 0.809], ["N", "4c", 0.2232, 0.25, 0.8731], ["N", "4c", 0.4925, 0.25, 0.0199], ["N", "8d", 0.0777, 0.5568, 0.1906], ["F", "4c", 0.2736, 0.25, 0.3378]], "relaxed_in": "r²SCAN", "starting_structure": "a calculated one from the Materials Project"}, "ground_state": {"method": "r²SCAN", "program": "dft", "energy_above_hull_meV_per_atom": 0, "magnetic_order": "none"}, "notes_on_the_results": {"notes": ["Every transition is moved up by 0.71 eV, which makes the least direct gap 3.14 eV, as in HSE06. The band gap in HSE06 is 3.03 eV, and without phonons nothing is absorbed between the two.", "The transition across r²SCAN's least direct gap, at Γ, is forbidden or nearly so: its Kane energy 2|p|²/m is under 0.01 eV. The first transition at that point whose mean Kane energy is 1 eV or more lies 1.05 eV higher.", "Direct absorption that is under 1 per μm, but can still matter in a thick piece, begins at the least direct gap of 3.14 eV.", "Some polarisation reaches 1 per μm at 3.26 eV, and at 3.70 eV all of them do, a spread of 0.45 eV. By axis, it is first reached at 3.70 eV along a, 3.26 eV along b and 3.42 eV along c. In between, the strongest absorption falls back to 1.4 per μm, at 3.42 eV.", "Up to 10 eV, the mean ε₂, smoothed, has peaks of 7.1 at 5.8 eV and 7.1 at 7.3 eV.", "Sunlight (AM1.5G) offers 1.7 mA/cm² above the band gap of 3.03 eV, of which a film 500 nm thick on a mirror, with no reflection at its front, absorbs 0.7 by direct transitions. With only the radiative loss of a perfect absorber with that gap, a film's efficiency would be 1.7%."]}, "run_times": {"this_property": ["HSE06 single point with band energies (36 atoms, 24 k-points, bands at 2 k-points): 34 s on 32 vCPUs (AMD EPYC).", "r²SCAN single point with independent-particle optics (36 atoms, 36 k-points, 256 empty bands): 10 min on 16 vCPUs (AMD EPYC).", "r²SCAN single point with independent-particle optics (36 atoms, 36 k-points, 1 k-point for the optics, 196 empty bands): 2.0 min on 4 vCPUs (Intel Xeon Platinum 8259CL).", "Together these used 3.2 vCPU-hours."]}}